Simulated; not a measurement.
{"formula": "YN", "space_group": "Fm-3m", "property": "an insulator's band gap by Slater's half-occupation idea, a semilocal stand-in for GW", "method": {"name": "the DFT-1/2 method, starting from the crystal as relaxed in r²SCAN", "program": "VASP 6.6.1; Quantum ESPRESSO 7.5 for the free atoms' tabulated potentials", "run_in": "PBEsol-1/2", "in_general": "Ferreira, Marques and Teles's method (2008) adds to PBEsol the change in an atom's potential on losing half an electron, cut off to give the widest gap. It is self-consistent, without spin–orbit coupling. Against Tran and Blaha's measured gaps (2017), ours average 0.3 eV too wide for 32 semiconductors (at worst 1.0), and too narrow for five wide-gap oxides (0.5), seven wide-gap halides (1.0), and copper(I) oxide and halides (0.9). Quantum ESPRESSO's atomic code gives that change in the potential, and VASP the levels. Our own scripts trim the change, add it to the PAW data, choose the shells and radii, and find the band edges.", "caveats": ["Its base functional and its rule for d shells were kept here partly because the alternatives overshot measured gaps further, and this crystal may have been among those compared."]}, "structure": {"cell": {"a": 4.896}, "sites": [["Y", "4a", 0, 0, 0], ["N", "4b", 0.5, 0.5, 0.5]], "relaxed_in": "r²SCAN", "starting_structure": "a measured one from the Crystallography Open Database"}, "values": {"band_gap_in_PBEsol-1/2_in_eV": 2.09, "excess_of_the_least_direct_gap_over_the_band_gap_in_PBEsol-1/2_in_eV": 0.28}, "notes_on_the_results": {"notes": ["Band gap in PBEsol-1/2, by VASP, on the structure that r²SCAN gave: 2.09 eV, indirect, from Γ to X. The least direct gap is 2.37 eV, at X.", "In plain PBEsol, the valence top's projection on the atoms' orbitals is 96% N p. Half an electron was taken from N 2p.", "The radius was scanned on a coarser k-mesh, where plain PBEsol gives a gap of 0.10 eV. With N 2p's potential cut off at 1.55, 1.82 and 2.13 Å, the gap is 2.03, 2.03 and 1.43 eV, so 1.68 Å was taken, at the peak of a curve through those.", "With the correction, the projection is 96% N p at the valence top, and 96% Y d at the conduction bottom.", "Band gap in r²SCAN itself, by our DFT code in the ground state: 0.58 eV, indirect, from Γ to X."]}, "run_times": {"this_calculation": ["VASP, PBEsol-1/2 ground state and band-edge search, with the coarser runs that choose the correction (2 atoms, 9×9×9 k-mesh): 35 s on 16 vCPUs (AMD EPYC)."]}}